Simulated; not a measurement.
{"formula": "La2Zn3AlGe4", "space_group": "P-4m2", "property": "optical response and colour of a metal", "method": {"name": "r²SCAN", "program": "dft", "known_error": "In our tests on 21 metals, its reflectance near 633 nm missed the measured one by 4 percentage points in the median, but by 19 to 28 in copper, TiN and AuAl₂, and in an earlier test by 38 in VN."}, "notes": ["The spectrum is that of independent particles, without local fields or spin–orbit coupling. The free electrons' damping isn't calculated, but taken as 0.1 eV. The transitions between bands are smeared by 0.1 eV, and their lifetimes, which would smooth peaks and dips, are left out.", "A reflectance is a flat surface's at normal incidence, and the colour is that of its mirror reflection in daylight. They and ε are means over polarisations. The film is free-standing and has that mean ε, and the sunlight is AM1.5G. The sphere is far smaller than the wavelength, and a value for a range is a mean over photon energy.", "r²SCAN misplaces the f levels of La, so the transitions from or to them are unreliable.", "The lowest plasmon is taken as the first energy at which ε₁ rises through zero with an ε₂ under 2, or under 5 if that zero is sharp. The strongest peak of energy loss can lie far higher. Over 8 eV ε₁ often grazes zero, so the plasmon can be many eV wide, and another zero could have counted. Its energy hasn't been tested against measurement."], "structure": {"cell": {"a": 4.549, "c": 9.793}, "sites": [["La", "2g", 0, 0.5, 0.2624], ["Zn", "1a", 0, 0, 0], ["Zn", "2g", 0, 0.5, 0.6207], ["Al", "1b", 0.5, 0.5, 0], ["Ge", "1c", 0.5, 0.5, 0.5], ["Ge", "1d", 0, 0, 0.5], ["Ge", "2g", 0, 0.5, 0.8721]], "relaxed_in": "r²SCAN", "starting_structure": "a calculated one from the Alexandria database"}, "values": {"unscreened_plasma_energy_of_free_electrons_eV": 4.91, "least_unscreened_plasma_energy_over_polarisations_eV": 1.72, "polarisation_of_plasmon_and_onset": "across c", "lowest_plasmon_eV": 14.1, "interband_onset_eV": null, "reflectance_percent": {"450 nm": 59, "550 nm": 60, "633 nm": 60, "650 nm": 60}, "permittivity_at_633_nm": {"ε1": -0.71, "ε2": 28}, "interband_ε2": {"0.5 eV": 43, "0.75 eV": 35, "1 eV": 31, "1.25 eV": 33, "1.5 eV": 27, "2 eV": 28, "3 eV": 19, "5 eV": 6.5}, "plasmonic_quality_−ε1/ε2_at_633_nm": 0.02, "colour_CIELAB": {"L*": 82, "a*": 0, "b*": 1, "C*": 1}, "sunlight_absorbed_by_an_opaque_piece_percent": 37, "daylight_through_a_10_nm_film_percent": 17, "width_of_hyperbolic_range_eV": 0.05, "absorption_of_a_small_sphere_in_water_um2_per_um3": {"400 to 700 nm": 11, "700 to 1350 nm": 4.2}, "mean_interband_ε2_from_800_to_2500_nm": 33}, "ground_state": {"method": "r²SCAN", "program": "dft", "energy_above_hull_meV_per_atom": 80, "magnetic_order": "none"}, "notes_on_the_results": {"notes": ["The free electrons' plasma energy is 4.91 eV (5.9 across c and 1.7 along c). The plasmon is given for light polarised across c, where the crystal conducts best. With the transitions between bands, the lowest plasmon lies at 14.10 eV, where that polarisation's ε₁ rises through zero and ε₂, with the free electrons' part, is 0.30.", "For light polarised across c, the ε₂ of the transitions between bands is already over 1 at 0.3 eV, the lowest energy that is looked at, so no onset is given. A clear window, in which it stays under 1 just above the plasmon, is looked for only where the plasmon lies under 5 eV.", "At 633 nm, by axis, ε is −4.6 + 27i across c and 7.1 + 32i along c. Depending on the polarisation, it reflects 61% across c and 58% along c, a contrast of 3 points.", "The absorption of a small sphere of it in water has no strong, clear peak between 0.5 and 5 eV, but rises to 76 μm² per μm³ by 5 eV. The sphere's plasmon needs ε₁ near −3.5 and a small ε₂.", "From 0.48 eV to 0.53 eV the crystal is hyperbolic: ε₁ is negative for one polarisation and positive for another, and in both larger in size than ε₂. The loss matters least at 0.52 eV, where ε is −117 + 70i across c and 35 + 34i along c. Its lower end is set by the positive ε₁, and just beyond it ε is 32 + 33i along c. Its upper end is set by the positive ε₁, and just beyond it ε is 35 + 35i along c."]}, "run_times": {"this_property": ["r²SCAN single point with independent-particle optics (10 atoms, 294 k-points, 147-point k-mesh for the optics, 143 bands, k·p interpolation between the k-points): 2.2 min on 4 vCPUs (Intel Xeon)."]}}